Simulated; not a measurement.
{"formula": "Cs2TlCa2Cl7", "space_group": "I4/mmm", "property": "band gap", "method": {"name": "HSE06, without phonons or spin–orbit coupling, but for the values that name the coupling", "program": "dft", "known_error": "In our tests on ten halides of Tl or Pb, HSE06 without spin–orbit coupling missed the measured gap by 0.3 eV on average, either way."}, "notes": ["The change that spin–orbit coupling makes to the gap is from HSE06 made self-consistent with it.", "In our tests on five halides of Tl or Pb, HSE06's gap with the coupling was 0.4 to 1.0 eV narrower than the measured one.", "Coordinates of k are in the reciprocal axes of the conventional cell."], "values": {"band_gap_eV": 5.8, "gap_type": "indirect", "valence_top_at": "zone-boundary point k = (0.5, 0, 0.5)", "conduction_bottom_at": "zone-boundary point k = (0, 0, 1)", "least_direct_gap_eV": 5.92, "least_direct_gap_at": "zone-boundary point k = (0.5, 0, 0.5)", "band_gap_with_spin_orbit_eV": 5.34, "gap_type_with_spin_orbit": "direct, or nearly so", "least_direct_gap_with_spin_orbit_eV": 5.34}, "structure": {"cell": {"a": 5.316, "c": 27.528}, "sites": [["Cs", "4e", 0, 0, 0.1814], ["Tl", "2a", 0, 0, 0], ["Ca", "4e", 0, 0, 0.403], ["Cl", "2b", 0, 0, 0.5], ["Cl", "4e", 0, 0, 0.3053], ["Cl", "8g", 0, 0.5, 0.0917]], "relaxed_in": "r²SCAN+rVV10", "starting_structure": "a calculated one from the Alexandria database"}, "ground_state": {"method": "r²SCAN+rVV10", "program": "dft", "energy_above_hull_meV_per_atom": 44, "band_gap_eV": 5.01, "band_gap_with_spin_orbit_eV": 4.49, "magnetic_order": "none"}, "run_times": {"this_property": ["HSE06 single point with band energies, 2 runs (12 atoms, 25 k-points): 11 s (bands at 5 k-points) and 16 s (bands at 2 k-points) on 16 vCPUs.", "HSE06+SOC single point with band energies (12 atoms, 25 k-points, bands at 2 k-points): 38 s on 32 vCPUs (AMD EPYC).", "Together these used 27 vCPU-minutes."]}}